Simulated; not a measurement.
{"formula": "FeGeS", "space_group": "P2_1/c", "property": "band gap", "method": {"name": "HSE06, without phonons or spin–orbit coupling, but for the values that name the coupling", "program": "dft", "known_error": "In our tests on eight compounds of Cr, Fe, Co or Ni without moments, HSE06's gap was always wider than the measured one, by 0.5 to 2.3 eV, about as much as it lay above plain r²SCAN's."}, "notes": ["If this gap lies between the filled and the empty d levels of Fe, HSE06 may overstate it, since in pyrite it sets such levels over 1 eV farther apart than GW does (Zhang and Jiang, 2021, Front. Chem. 9, 747972).", "HSE06's band edges were sought on its k-mesh, at points where the ground state's bands lie at or near their edges, and where its own levels pointed to a narrower gap. So a place that symmetry doesn't fix is usually taken from those bands, and is only rough.", "Coordinates of k are in the reciprocal axes of the conventional cell."], "structure": {"cell": {"a": 5.644, "b": 5.826, "c": 5.816, "beta": 118.6}, "sites": [["Fe", "4e", 0.2299, 0.0118, 0.4905], ["Ge", "4e", 0.3398, 0.6491, 0.6786], ["S", "4e", 0.1583, 0.1249, 0.8181]], "relaxed_in": "r²SCAN", "starting_structure": "a calculated one from the Alexandria database"}, "values": {"band_gap_eV": 1.45, "gap_type": "indirect", "valence_top_at": "near k = (0.57, 0, −0.28)", "conduction_bottom_at": "near k = (0.52, 0.01, −0.27)", "least_direct_gap_eV": 1.49, "least_direct_gap_at": "near k = (0.57, 0, −0.28)", "band_gap_with_spin_orbit_eV": 1.45}, "ground_state": {"method": "r²SCAN", "program": "dft", "energy_above_hull_meV_per_atom": 185, "band_gap_eV": 0.53, "magnetic_order": "none"}, "notes_on_the_results": {"notes": ["At their nearest, the two edges' k-points lie 0.06 Å⁻¹ apart.", "Spin–orbit coupling doesn't change the gap in r²SCAN on this structure, and so is taken not to change HSE06's."]}, "run_times": {"this_property": ["HSE06 single point with band energies (12 atoms, 90 k-points, bands at 13 k-points): 42 s on 16 vCPUs (AMD EPYC).", "r²SCAN+SOC single point with band energies (12 atoms, 90 k-points, with a search for the band edges over many further k-points): 23 s on 16 vCPUs (AMD EPYC).", "Together these used 17 vCPU-minutes.", "Of these, the runs added for a study of the band edges with spin–orbit coupling (methods run: r²SCAN+SOC) used 6.1 vCPU-minutes.", "A calculation may also rest on runs that weren't added for it."]}}